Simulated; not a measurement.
{"formula": "BaMgO2", "space_group": "Cmcm", "property": "point defect", "of": {"defect": "K on Ba's site"}, "method": {"name": "HSE06 supercell at one k-point, with the atoms held where r²SCAN left them after a search in PBEsol, and corrected for its size", "program": "VASP 6.6.1, with our DFT code for the band gap and the permittivities, and pydefect 0.10.1 for the correction", "known_error": "Only two deep acceptors' levels were checked, which were 0.06 and 0.13 eV deeper than measured; it binds localised holes less deeply than our study in r²SCAN, by up to 2 eV in the widest gaps."}, "notes": ["Charges from +1 to −1 were calculated, in a supercell of 48 atoms whose images lie 10.0 Å apart. There, at one mean-value k-point, away from Γ, VASP relaxed nine defect structures with PBEsol, and then, with r²SCAN, the best at each charge that the defect held. A relaxation stops, often at its first step in the second functional, once it is predicted to gain under 4 meV more in the first or 8 meV in the second, and that gain is counted. One that runs out of steps may have up to 50 meV left. The size correction (after Kumagai and Oba) uses a static permittivity of 13 to 21 by axis.", "Only the nearest neighbours are listed, so longer bonds may be left out.", "The remaining notes are on the crystal's structure and ground state.", "The gap in r²SCAN is typically 20 to 30% too narrow, by our tests."], "caution": "Some of these results are doubtful; see the notes after them.", "values": {"host_band_gap_eV": 4.68, "stable_charges": [0, -1], "further_charges_may_be_stable": true, "transition_levels": [{"charges": "0/-1", "above_valence_band_eV": null, "below_conduction_band_eV": null}]}, "structure": {"cell": {"a": 3.484, "b": 12.075, "c": 5.985}, "sites": [["Ba", "4c", 0, 0.3717, 0.25], ["Mg", "4c", 0, 0.1039, 0.25], ["O", "4a", 0, 0, 0], ["O", "4c", 0, 0.6887, 0.25]], "relaxed_in": "r²SCAN", "starting_structure": "a calculated one from the Open Quantum Materials Database"}, "ground_state": {"method": "r²SCAN", "program": "our DFT code", "energy_above_hull_meV_per_atom": 72, "magnetic_order": "none"}, "notes_on_the_results": {"notes": ["VASP then ran HSE06 on two of the defect's structures and on the perfect cell, with the atoms held. Those are the states that were stable in r²SCAN or might become so, and the hybrid hasn't tested any other charge. The valence-band top is the perfect cell's highest level, moved by r²SCAN's step from its k-point to the true top, and the gap of 4.7 eV is HSE06's by our DFT code.", "As the Fermi level rises through the gap, the defect's charge goes from 0 to −1. (0/−1) isn't settled: at a charge of 0, the study in r²SCAN, with self-interaction taken out, traps its hole, and the hybrid binds it less than that study does, and by under 0.6 eV if at all, on a structure from that study. It isn't known whether the defect can turn positive.", "Counting from the valence-band top, the study from r²SCAN's energies, in the same gap, has (0/−1) at 0.81 eV. That study's energy at a charge of 0 isn't plain r²SCAN's, whose self-interaction tends to spread a carrier. The trapped hole's energy is taken from its orbital, as calculated in the same structure without that carrier.", "At a charge of −1, it has 8 O at 2.84 to 3.17 Å, 7 Mg at 3.18 to 3.46 Å and 2 Ba at 3.41 Å, where Ba had 8 O at 2.77 to 3.08 Å, 7 Mg at 3.23 to 3.48 Å and 2 Ba at 3.48 Å.", "With self-interaction taken out, the study in r²SCAN traps a hole 0.81 eV from the valence-band top, at a charge of 0. Methods can differ by half an eV or more on such a carrier, even on one structure.", "These further numbers aren't settled. A state at a charge of 0 isn't counted, since a carrier is bound less than in r²SCAN with its self-interaction taken out. If it is counted, then by HSE06's own states, at 0 and −1, (0/−1) lies 0.38 eV above the valence-band top. The energy of so spread a hole depends on the cell. At its one k-point, the perfect crystal's highest filled level lies 0.04 eV below the valence-band top, and the hole gains up to 0.17 eV by exchange with itself.", "No starting structure put a second hole into the first one's distortion, so a state with two may lie lower than any here, which would deepen its level or add one.", "HSE06 often makes so wide a gap too narrow, by a few tenths of an eV or, in the widest, by over 2 eV, so levels may lie further from one edge or both than is given, and one just inside the true gap may be missed.", "The remaining notes are on the crystal's structure and ground state.", "The crystal's relaxation began in space group Pnma with 16 atoms in the primitive cell, and ended within 0.03 Å of the higher symmetry of space group Cmcm.", "Another structure of this formula, one from the Materials Project in space group P3_121, lies 17 meV per atom below the crystal."]}, "run_times": {"this_property": ["Our DFT code, r²SCAN single point (8 atoms, 80 k-points): 7 s on 4 vCPUs (Intel Xeon).", "Our DFT code, HSE06 single point with band energies (8 atoms, 48 k-points, bands at 1 k-point): 15 s on 16 vCPUs (Intel Xeon).", "Our DFT code, r²SCAN single point with band energies (8 atoms, 162 k-points, bands at 4 k-points): 9 s on 4 vCPUs (Intel Xeon).", "Our DFT code, r²SCAN DFPT Γ-point phonons, permittivity and Born charges with their ground state (8 atoms, 80 k-points, further k-points of its own for the field's response): 12 s on 16 vCPUs (AMD EPYC).", "pydefect, finite-size charge corrections, 15 runs: 1 to 4 s each on 4 vCPUs (AMD EPYC), summing to 28 s.", "Its runs, timed or not, include those on the perfect crystal, and the semilocal search for the defect's structures."]}}